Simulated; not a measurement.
{"material": "HfPt₃ on AlGaN₂(0001)", "family": "contacts to nitride semiconductors", "design": {"semiconductor": "AlGaN2", "face": "(0001)", "contact": "HfPt3"}, "name": "HfPt₃ on AlGaN₂(0001)", "semiconductor": "AlGaN2", "semiconductor_face": "(0001)", "contact": "HfPt3", "contact_structure": "relaxed from COD 1523507", "contact_space_group": "P6_3/mmc", "spin": "none, so any magnetic order is left out", "terminating_element": null, "segregated_element": null, "method": "Periodic cells of alternating semiconductor and contact, each with two interfaces and its own orientation of the contact, which takes the strain. The learned potential PET-MAD chose each cell's endings and arrangement. Our DFT code then relaxed all but the semiconductor's middle in r²SCAN (PAW, 480 eV). A barrier joins r²SCAN's Fermi level to the bulk's HSE06 band edges through the electrostatic potential in that middle, with spin–orbit coupling in the valence edge. It is the named face's, and the interface energy is the mean of that face's and the opposite one's. The interface energy is against the bulk semiconductor and the strained contact, whose strain energy is the learned potential's, at the chemical potentials given, which are in the middle of any range that is left free, and against the pure element for any added atoms. That with no reservoir has each cell at the potentials that favour it least, of those that the two crystals allow with the difference between the two mixed elements held as given. A relaxation has settled once its forces are under 0.12 eV/Å and the next step promises under 0.03 eV, or once they are under 0.35 eV/Å and two steps have gained under 0.03 eV.", "check_against_measurements": {"summary": "This method failed its comparison with measurements on such contacts. Against published electron barriers of 13 contacts on GaN and AlN, it was 1.16 eV off (root mean square), though studies of n-type and p-type layers differ by more than that among themselves. Within one study, the difference between two contacts was 1.00 eV off, which is worse than the 0.42 eV of predicting none. AlGaN₂, BN, most compounds and interface energies are unchecked. That comparison came before the search was made to favour stoichiometric faces, and a rerun of most of its cases was still worse than predicting none. The calculated gaps of GaN and AlN are 3.15 and 5.61 eV, against a measured 3.43 (Liu et al., MRS Proceedings) and 6.02 (Physical Review B 82, 075208, 2010). So these values are this method's, and aren't known to be a real contact's.", "properties": {}}, "notes": ["across this face the ordered alloy is a stack of pure planes, and each face is tried with only three of its four endings, so which parent compound's layer the contact meets, and a surplus of up to a plane, needn't be a preference", "on this polar face the barrier is rough, as the potential's slope in the semiconductor's middle is followed in a straight line to the face", "every interface is clean and at 0 K; the search lets the outer 3 to 4 Å of each crystal mix, which for a reactive metal can take up most or all of the contact, as that may be only 11 Å thick", "the search is short and can miss the lowest arrangement, and the barriers have no image lowering or band bending", "the k-mesh is shifted to leave out the zone's centre, so states at a band's very edge aren't sampled; a negative barrier means that the Fermi level lies in the band, and its size is rough", "VASP supplied the band edges' small steps from the k-mesh to the true extrema, and the spin–orbit shift", "the two mixed elements' chemical potentials differ as the energies of formation of AlN and GaN do, or as nearly as the contact allows", "in choosing the cells, any more or less N than a stoichiometric face has was priced at whichever end of the semiconductor's range of chemical potentials favours it least", "AlGaN₂ is an ordered crystal, which stands for the alloy with equal parts", "the search could add or remove outer atoms, so the element that meets the contact needn't be the one that usually ends this face"], "electron_barrier_eV": 1.58, "hole_barrier_eV": 2.6, "hse06_band_gap_eV": 4.18, "interface_energy_J_per_m2": 1.79, "interface_energy_with_no_reservoir_J_per_m2": 2.26, "values_are": "means over the cells", "cells_without_a_result": 0, "barrier_standard_error_eV": 0.64, "barrier_standard_error_is": "from these cells' scatter", "chemical_potentials_against_the_elements_eV": {"Al": -2.6, "Ga": -0.65, "N": -0.65, "Hf": -2.3, "Pt": -0.77}, "cells": [{"contact_face": "(0001)", "contact_strains_percent": [-3.9, -3.9], "area_angstrom2": 25.7, "formula": "Al12Ga15Hf7N27Pt19", "electron_barrier_eV": 2.22, "hole_barrier_eV": 1.97, "interface_energy_J_per_m2": 1.51, "rough_electron_barrier_at_the_opposite_face_eV": 1.83, "k_mesh": [6, 6, 1], "largest_force_eV_per_angstrom": 0.019, "relaxation_settled": true, "thickest_mixed_layer_angstrom": 0.0, "contact_atoms": 26, "contact_atoms_over_3.6_angstrom_from_the_semiconductors": 20, "structure_from_the_learned_potential": {"lattice_angstrom": [[0.0, 5.448, 0.0], [-4.718, -2.724, 0.0], [-1.043, -1.554, 39.608]], "species": ["Hf", "Pt", "Pt", "Pt", "Pt", "Hf", "N", "N", "N", "Ga", "Ga", "Ga", "N", "N", "N", "Al", "Al", "Al", "N", "N", "N", "Ga", "Ga", "Ga", "N", "N", "N", "Al", "Al", "Al", "N", "N", "N", "Ga", "Ga", "Ga", "N", "N", "N", "Al", "Al", "Al", "N", "N", "N", "Ga", "Ga", "Ga", "Al", "N", "N", "N", "Al", "Al", "N", "N", "Ga", "Ga", "Ga", "N", "Hf", "Pt", "Pt", "Pt", "Pt", "Pt", "Pt", "Hf", "Hf", "Pt", "Pt", "Pt", "Pt", "Pt", "Pt", "Hf", "Hf", "Pt", "Pt", "Pt"], "cartesian_positions_angstrom": [[-2.092, 1.589, -14.706], [-4.445, -2.489, -14.656], [-2.083, -1.107, -14.609], [-4.422, 0.238, -14.585], [-1.31, 2.956, -12.471], [-3.814, -1.438, -12.183], [-4.671, -2.642, -10.623], [-3.201, -0.086, -10.622], [-1.569, 2.707, -10.419], [-3.17, 1.753, -9.953], [-1.541, -0.86, -9.936], [-0.03, 1.827, -9.69], [-3.154, 1.8, -7.951], [-1.564, -0.892, -7.944], [-4.715, -0.911, -7.813], [-1.599, 2.737, -7.327], [-3.122, 0.01, -7.306], [-4.712, 2.697, -7.306], [-3.139, 0.003, -5.428], [0.001, -0.008, -5.427], [-1.584, 2.73, -5.441], [-4.721, -0.906, -4.765], [-1.573, 4.539, -4.749], [-3.144, 1.816, -4.748], [-4.718, -0.908, -2.798], [-1.573, 4.54, -2.798], [-3.145, 1.816, -2.798], [-3.145, 0.0, -2.226], [0.0, 0.0, -2.226], [-1.573, 2.724, -2.226], [-3.145, 0.0, -0.334], [0.0, 0.0, -0.334], [-1.573, 2.724, -0.334], [-4.718, -0.908, 0.334], [-1.573, 4.54, 0.334], [-3.145, 1.816, 0.334], [-4.718, -0.908, 2.3], [-1.573, 4.54, 2.3], [-3.145, 1.816, 2.3], [-3.145, 0.0, 2.872], [0.0, 0.0, 2.872], [-1.573, 2.724, 2.872], [-3.147, 0.001, 4.776], [-0.001, -0.0, 4.773], [-1.573, 2.725, 4.759], [-4.728, -0.904, 5.428], [-1.572, 4.532, 5.427], [-3.138, 1.823, 5.427], [-1.572, 2.724, 8.021], [-4.736, -0.901, 7.397], [-3.13, 1.828, 7.396], [-1.57, -0.926, 7.396], [-3.145, 0.001, 7.917], [-4.718, 2.724, 7.934], [-3.147, 0.001, 9.779], [-4.718, 2.726, 9.812], [-1.588, -0.82, 10.546], [-4.638, -0.935, 10.547], [-3.212, 1.762, 10.547], [-1.574, 2.726, 10.022], [-1.576, 2.722, 13.051], [-3.961, -1.374, 12.96], [-1.553, -0.018, 12.962], [-3.931, 1.388, 12.96], [-0.778, 4.079, 15.375], [-3.147, 2.735, 15.378], [-0.799, 1.355, 15.379], [-3.147, -0.001, 15.402], [-4.721, 2.723, 17.813], [-2.354, 4.074, 17.77], [-0.016, 2.723, 17.77], [-2.356, 1.376, 17.78], [-0.788, 1.368, 20.175], [-3.145, 2.729, 20.177], [-0.792, 4.085, 20.163], [-3.149, 0.002, 20.156], [-1.588, 2.71, 22.626], [-3.963, -1.398, 22.57], [-3.949, 1.353, 22.537], [-1.585, -0.011, 22.538]]}, "structure_relaxed_in_r2scan": {"lattice_angstrom": [[0.0, 5.448, 0.0], [-4.718, -2.724, 0.0], [-0.996, -1.515, 39.563]], "species": ["Hf", "Pt", "Pt", "Pt", "Pt", "Hf", "N", "N", "N", "Ga", "Ga", "Ga", "N", "N", "N", "Al", "Al", "Al", "N", "N", "N", "Ga", "Ga", "Ga", "N", "N", "N", "Al", "Al", "Al", "N", "N", "N", "Ga", "Ga", "Ga", "N", "N", "N", "Al", "Al", "Al", "N", "N", "N", "Ga", "Ga", "Ga", "Al", "N", "N", "N", "Al", "Al", "N", "N", "Ga", "Ga", "Ga", "N", "Hf", "Pt", "Pt", "Pt", "Pt", "Pt", "Pt", "Hf", "Hf", "Pt", "Pt", "Pt", "Pt", "Pt", "Pt", "Hf", "Hf", "Pt", "Pt", "Pt"], "cartesian_positions_angstrom": [[-2.156, 1.502, -14.659], [-4.505, -2.572, -14.613], [-2.143, -1.189, -14.594], [-4.486, 0.158, -14.571], [-1.355, 2.908, -12.428], [-3.826, -1.409, -12.231], [-4.668, -2.627, -10.612], [-3.203, -0.08, -10.603], [-1.565, 2.712, -10.371], [-3.172, 1.762, -9.953], [-1.539, -0.85, -9.944], [-0.02, 1.825, -9.689], [-3.156, 1.803, -7.933], [-1.562, -0.885, -7.932], [-4.709, -0.91, -7.802], [-1.596, 2.74, -7.335], [-3.12, 0.014, -7.306], [-4.711, 2.702, -7.304], [-3.136, 0.005, -5.417], [0.003, -0.006, -5.416], [-1.579, 2.731, -5.436], [-4.719, -0.904, -4.769], [-1.571, 4.539, -4.752], [-3.141, 1.819, -4.752], [-4.718, -0.908, -2.798], [-1.573, 4.54, -2.798], [-3.145, 1.816, -2.798], [-3.145, 0.0, -2.226], [0.0, 0.0, -2.226], [-1.573, 2.724, -2.226], [-3.145, 0.0, -0.334], [0.0, 0.0, -0.334], [-1.573, 2.724, -0.334], [-4.718, -0.908, 0.334], [-1.573, 4.54, 0.334], [-3.145, 1.816, 0.334], [-4.718, -0.908, 2.3], [-1.573, 4.54, 2.3], [-3.145, 1.816, 2.3], [-3.145, 0.0, 2.872], [0.0, 0.0, 2.872], [-1.573, 2.724, 2.872], [-3.146, 0.0, 4.77], [-0.001, 0.001, 4.77], [-1.574, 2.724, 4.752], [-4.729, -0.902, 5.429], [-1.573, 4.529, 5.429], [-3.136, 1.822, 5.429], [-1.574, 2.724, 8.037], [-4.737, -0.896, 7.388], [-3.129, 1.827, 7.388], [-1.574, -0.929, 7.388], [-3.146, 0.001, 7.93], [-4.72, 2.725, 7.929], [-3.148, 0.001, 9.784], [-4.72, 2.725, 9.784], [-1.579, -0.807, 10.557], [-4.632, -0.954, 10.56], [-3.232, 1.765, 10.557], [-1.574, 2.725, 10.036], [-1.571, 2.719, 12.988], [-3.97, -1.366, 12.968], [-1.54, -0.04, 12.969], [-3.907, 1.394, 12.969], [-0.774, 4.072, 15.381], [-3.143, 2.732, 15.383], [-0.794, 1.352, 15.383], [-3.141, -0.005, 15.342], [-4.719, 2.713, 17.772], [-2.348, 4.059, 17.761], [-0.018, 2.712, 17.761], [-2.35, 1.371, 17.766], [-0.785, 1.359, 20.16], [-3.143, 2.718, 20.159], [-0.788, 4.079, 20.145], [-3.145, -0.007, 20.148], [-1.582, 2.702, 22.57], [-3.957, -1.41, 22.562], [-3.951, 1.348, 22.525], [-1.573, -0.023, 22.526]]}}, {"contact_face": "(10-10)", "contact_strains_percent": [1.9, -3.9], "area_angstrom2": 51.4, "formula": "Al24Ga29Hf11N53Pt29", "electron_barrier_eV": 0.94, "hole_barrier_eV": 3.24, "interface_energy_J_per_m2": 2.06, "rough_electron_barrier_at_the_opposite_face_eV": 2.5, "k_mesh": [6, 4, 1], "largest_force_eV_per_angstrom": 0.103, "relaxation_settled": true, "thickest_mixed_layer_angstrom": 0.0, "contact_atoms": 40, "contact_atoms_over_3.6_angstrom_from_the_semiconductors": 25, "structure_from_the_learned_potential": {"lattice_angstrom": [[0.0, 5.448, 0.0], [-9.436, 0.0, 0.0], [-4.731, -1.272, 35.927]], "species": ["Pt", "Pt", "Pt", "Pt", "Pt", "Pt", "Pt", "Pt", "Hf", "Pt", "Pt", "Hf", "Hf", "N", "N", "N", "N", "N", "N", "Ga", "Ga", "Ga", "Ga", "Ga", "Ga", "N", "N", "N", "N", "N", "N", "Al", "Al", "Al", "Al", "Al", "Al", "N", "N", "N", "N", "N", "N", "Ga", "Ga", "Ga", "Ga", "Ga", "Ga", "N", "N", "N", "N", "N", "N", "Al", "Al", "Al", "Al", "Al", "Al", "N", "N", "N", "N", "N", "N", "Ga", "Ga", "Ga", "Ga", "Ga", "Ga", "N", "N", "N", "N", "N", "N", "Al", "Al", "Al", "Al", "Al", "Al", "N", "N", "N", "N", "N", "N", "Ga", "Ga", "Ga", "Ga", "Ga", "Ga", "Al", "N", "N", "N", "Al", "N", "N", "N", "Al", "Al", "Al", "Al", "N", "N", "Ga", "Ga", "N", "N", "N", "Ga", "Ga", "Ga", "Hf", "Pt", "Pt", "Pt", "Pt", "Pt", "Hf", "Hf", "Pt", "Pt", "Hf", "Pt", "Pt", "Pt", "Pt", "Pt", "Pt", "Hf", "Pt", "Pt", "Pt", "Pt", "Hf", "Hf", "Pt", "Pt", "Hf"], "cartesian_positions_angstrom": [[-4.702, 0.038, -15.794], [-2.27, 4.134, -14.912], [-7.136, 4.136, -14.91], [-2.266, 1.381, -14.902], [-7.138, 1.384, -14.902], [0.014, 2.761, -13.908], [-4.705, 4.106, -13.42], [-4.704, 1.428, -13.406], [-9.425, 0.017, -12.834], [-2.621, 0.033, -12.503], [-6.797, 0.036, -12.504], [-2.328, 2.764, -12.456], [-7.078, 2.764, -12.444], [0.002, 5.443, -10.666], [-1.611, 2.72, -10.492], [-7.824, 2.721, -10.49], [-4.726, 2.7, -10.538], [-3.12, 0.008, -10.454], [-6.318, 0.009, -10.452], [0.001, 1.81, -9.926], [-4.718, 4.507, -9.932], [-1.544, 4.553, -9.863], [-7.891, 4.552, -9.86], [-3.204, 1.805, -9.782], [-6.238, 1.802, -9.772], [0.0, 1.806, -7.948], [-1.558, 4.542, -7.903], [-7.878, 4.542, -7.9], [-4.718, 4.543, -7.916], [-3.149, 1.815, -7.855], [-6.288, 1.814, -7.849], [-1.562, 2.723, -7.33], [-7.876, 2.723, -7.327], [-0.0, 0.006, -7.315], [-4.718, 2.741, -7.297], [-3.149, 5.436, -7.317], [-6.287, 5.435, -7.314], [-6.293, 5.443, -5.424], [-7.871, 2.724, -5.435], [-3.145, 5.444, -5.426], [-4.719, 2.728, -5.413], [-0.001, 0.006, -5.428], [-1.568, 2.725, -5.437], [-7.866, 4.539, -4.76], [-9.438, 1.818, -4.756], [-4.719, 4.543, -4.752], [-6.295, 1.816, -4.762], [-1.572, 4.539, -4.761], [-3.142, 1.816, -4.763], [-7.864, 4.54, -2.798], [-9.436, 1.816, -2.798], [-4.718, 4.54, -2.798], [-6.291, 1.816, -2.798], [-1.573, 4.54, -2.798], [-3.145, 1.816, -2.798], [-6.291, 5.448, -2.226], [-7.864, 2.724, -2.226], [-3.145, 5.448, -2.226], [-4.718, 2.724, -2.226], [0.0, 0.0, -2.226], [-1.573, 2.724, -2.226], [-6.291, 5.448, -0.334], [-7.864, 2.724, -0.334], [-3.145, 5.448, -0.334], [-4.718, 2.724, -0.334], [0.0, 0.0, -0.334], [-1.573, 2.724, -0.334], [-7.864, 4.54, 0.334], [-9.436, 1.816, 0.334], [-4.718, 4.54, 0.334], [-6.291, 1.816, 0.334], [-1.573, 4.54, 0.334], [-3.145, 1.816, 0.334], [-7.864, 4.54, 2.3], [-9.436, 1.816, 2.3], [-4.718, 4.54, 2.3], [-6.291, 1.816, 2.3], [-1.573, 4.54, 2.3], [-3.145, 1.816, 2.3], [-6.291, 5.448, 2.872], [-7.864, 2.724, 2.872], [-3.145, 5.448, 2.872], [-4.718, 2.724, 2.872], [0.0, 0.0, 2.872], [-1.573, 2.724, 2.872], [-6.272, 5.458, 4.772], [-7.842, 2.716, 4.767], [-3.168, 5.458, 4.772], [-4.719, 2.724, 4.792], [-0.001, -0.0, 4.863], [-1.597, 2.715, 4.768], [-7.8, 4.52, 5.372], [-9.437, 1.88, 5.37], [-4.719, 4.536, 5.443], [-6.276, 1.808, 5.454], [-1.638, 4.52, 5.371], [-3.162, 1.808, 5.454], [-0.0, 0.005, 7.394], [-1.584, 4.534, 7.374], [-7.852, 4.534, 7.375], [-4.718, 4.542, 7.414], [-4.719, 2.741, 7.985], [-9.436, 1.84, 7.379], [-3.14, 1.808, 7.447], [-6.296, 1.808, 7.447], [-7.872, 2.739, 7.976], [-1.565, 2.739, 7.975], [-3.142, 5.423, 8.01], [-6.295, 5.423, 8.011], [-7.908, 2.751, 9.85], [-1.53, 2.753, 9.849], [-6.353, 1.809, 10.418], [-3.084, 1.809, 10.414], [-3.105, 5.401, 9.899], [-6.336, 5.403, 9.899], [-4.72, 2.858, 9.899], [-0.002, 1.873, 10.65], [-7.744, 4.402, 10.946], [-1.696, 4.401, 10.947], [-4.719, 4.728, 11.114], [-4.716, 2.186, 12.218], [-9.439, 0.123, 12.384], [-9.434, 2.883, 12.919], [-6.835, 4.167, 13.273], [-2.596, 4.168, 13.277], [-2.321, 1.455, 13.681], [-7.115, 1.454, 13.68], [-4.716, 0.152, 14.356], [-4.718, 2.937, 14.662], [-9.437, 4.234, 15.207], [-9.434, 1.443, 15.282], [-7.106, 2.854, 16.062], [-2.326, 2.856, 16.061], [-7.063, 0.116, 16.04], [-2.373, 0.119, 16.042], [-4.718, 4.249, 16.944], [-4.718, 1.494, 16.988], [-9.435, 0.131, 17.7], [-9.435, 2.83, 17.689], [-2.366, 1.487, 18.563], [-7.069, 1.486, 18.562], [-7.058, 4.213, 18.578], [-2.377, 4.213, 18.579], [-4.715, 2.837, 19.433], [-4.716, 0.144, 19.446], [-9.438, 1.485, 20.193]]}, "structure_relaxed_in_r2scan": {"lattice_angstrom": [[0.0, 5.448, 0.0], [-9.436, 0.0, 0.0], [-4.72, -1.237, 35.863]], "species": ["Pt", "Pt", "Pt", "Pt", "Pt", "Pt", "Pt", "Pt", "Hf", "Pt", "Pt", "Hf", "Hf", "N", "N", "N", "N", "N", "N", "Ga", "Ga", "Ga", "Ga", "Ga", "Ga", "N", "N", "N", "N", "N", "N", "Al", "Al", "Al", "Al", "Al", "Al", "N", "N", "N", "N", "N", "N", "Ga", "Ga", "Ga", "Ga", "Ga", "Ga", "N", "N", "N", "N", "N", "N", "Al", "Al", "Al", "Al", "Al", "Al", "N", "N", "N", "N", "N", "N", "Ga", "Ga", "Ga", "Ga", "Ga", "Ga", "N", "N", "N", "N", "N", "N", "Al", "Al", "Al", "Al", "Al", "Al", "N", "N", "N", "N", "N", "N", "Ga", "Ga", "Ga", "Ga", "Ga", "Ga", "Al", "N", "N", "N", "Al", "N", "N", "N", "Al", "Al", "Al", "Al", "N", "N", "Ga", "Ga", "N", "N", "N", "Ga", "Ga", "Ga", "Hf", "Pt", "Pt", "Pt", "Pt", "Pt", "Hf", "Hf", "Pt", "Pt", "Hf", "Pt", "Pt", "Pt", "Pt", "Pt", "Pt", "Hf", "Pt", "Pt", "Pt", "Pt", "Hf", "Hf", "Pt", "Pt", "Hf"], "cartesian_positions_angstrom": [[-4.716, 0.058, -15.795], [-2.28, 4.153, -14.912], [-7.152, 4.153, -14.911], [-2.276, 1.414, -14.901], [-7.155, 1.415, -14.9], [0.002, 2.785, -13.94], [-4.716, 4.114, -13.422], [-4.716, 1.452, -13.41], [-9.435, 0.017, -12.765], [-2.6, 0.054, -12.516], [-6.833, 0.054, -12.516], [-2.299, 2.78, -12.485], [-7.132, 2.78, -12.484], [0.0, 5.44, -10.624], [-1.615, 2.726, -10.493], [-7.821, 2.726, -10.493], [-4.719, 2.71, -10.482], [-3.109, 0.012, -10.447], [-6.326, 0.012, -10.446], [0.0, 1.821, -9.932], [-4.718, 4.521, -9.941], [-1.556, 4.551, -9.848], [-7.88, 4.55, -9.848], [-3.196, 1.806, -9.79], [-6.241, 1.805, -9.788], [0.0, 1.806, -7.933], [-1.559, 4.54, -7.878], [-7.878, 4.54, -7.878], [-4.718, 4.55, -7.902], [-3.143, 1.817, -7.84], [-6.293, 1.816, -7.839], [-1.561, 2.721, -7.327], [-7.875, 2.721, -7.326], [0.0, 0.006, -7.314], [-4.718, 2.741, -7.316], [-3.15, 5.441, -7.319], [-6.286, 5.44, -7.319], [-6.292, 5.444, -5.416], [-7.87, 2.724, -5.423], [-3.144, 5.444, -5.416], [-4.718, 2.728, -5.413], [0.0, 0.006, -5.416], [-1.566, 2.724, -5.423], [-7.865, 4.539, -4.767], [-9.436, 1.818, -4.761], [-4.718, 4.541, -4.763], [-6.292, 1.816, -4.772], [-1.572, 4.539, -4.767], [-3.144, 1.816, -4.772], [-7.864, 4.54, -2.798], [-9.436, 1.816, -2.798], [-4.718, 4.54, -2.798], [-6.291, 1.816, -2.798], [-1.573, 4.54, -2.798], [-3.145, 1.816, -2.798], [-6.291, 5.448, -2.226], [-7.864, 2.724, -2.226], [-3.145, 5.448, -2.226], [-4.718, 2.724, -2.226], [0.0, 0.0, -2.226], [-1.573, 2.724, -2.226], [-6.291, 5.448, -0.334], [-7.864, 2.724, -0.334], [-3.145, 5.448, -0.334], [-4.718, 2.724, -0.334], [0.0, 0.0, -0.334], [-1.573, 2.724, -0.334], [-7.864, 4.54, 0.334], [-9.436, 1.816, 0.334], [-4.718, 4.54, 0.334], [-6.291, 1.816, 0.334], [-1.573, 4.54, 0.334], [-3.145, 1.816, 0.334], [-7.864, 4.54, 2.3], [-9.436, 1.816, 2.3], [-4.718, 4.54, 2.3], [-6.291, 1.816, 2.3], [-1.573, 4.54, 2.3], [-3.145, 1.816, 2.3], [-6.291, 5.448, 2.872], [-7.864, 2.724, 2.872], [-3.145, 5.448, 2.872], [-4.718, 2.724, 2.872], [0.0, 0.0, 2.872], [-1.573, 2.724, 2.872], [-6.286, 5.45, 4.772], [-7.854, 2.723, 4.77], [-3.15, 5.45, 4.772], [-4.718, 2.721, 4.774], [0.0, -0.0, 4.769], [-1.582, 2.723, 4.77], [-7.856, 4.542, 5.414], [-9.436, 1.824, 5.401], [-4.718, 4.535, 5.441], [-6.282, 1.812, 5.448], [-1.58, 4.542, 5.414], [-3.154, 1.812, 5.448], [-0.0, 0.02, 7.876], [-1.563, 4.549, 7.384], [-7.874, 4.549, 7.384], [-4.718, 4.533, 7.401], [-4.718, 2.734, 8.007], [-9.436, 1.828, 7.364], [-3.149, 1.808, 7.422], [-6.287, 1.808, 7.422], [-7.871, 2.739, 7.954], [-1.565, 2.739, 7.954], [-3.142, 5.421, 8.001], [-6.294, 5.421, 8.001], [-7.91, 2.742, 9.816], [-1.526, 2.742, 9.816], [-6.392, 1.792, 10.418], [-3.044, 1.792, 10.418], [-3.104, 5.394, 9.876], [-6.332, 5.394, 9.876], [-4.718, 2.842, 9.913], [0.0, 1.73, 10.533], [-7.788, 4.406, 10.88], [-1.648, 4.406, 10.879], [-4.718, 4.738, 11.103], [-4.718, 2.17, 12.117], [-9.436, 0.09, 12.414], [-9.437, 2.86, 12.812], [-6.853, 4.207, 13.201], [-2.584, 4.208, 13.199], [-2.323, 1.499, 13.629], [-7.114, 1.499, 13.629], [-4.718, 0.192, 14.242], [-4.718, 2.985, 14.555], [-9.436, 4.285, 15.103], [-9.436, 1.518, 15.246], [-7.106, 2.92, 15.974], [-2.331, 2.92, 15.974], [-7.065, 0.17, 15.971], [-2.371, 0.17, 15.971], [-4.718, 4.323, 16.826], [-4.718, 1.566, 16.908], [-9.436, 0.187, 17.617], [-9.436, 2.884, 17.608], [-2.349, 1.549, 18.477], [-7.087, 1.549, 18.476], [-7.048, 4.275, 18.516], [-2.388, 4.275, 18.517], [-4.718, 2.892, 19.35], [-4.718, 0.21, 19.36], [-9.436, 1.542, 20.12]]}}], "notes_on_the_results": {"notes": ["the search could add or remove atoms at the chemical potentials given, as if from a reservoir, and the interface energy includes what that gained; had the two crystals been their only source, with pure elements left over or the alloy's proportions shifted, the same cells would give 2.26 J/m², or less if those elements reacted in turn"]}, "run_times": ["structure search with the learned potential PET-MAD, 2 runs (80 to 146 atoms): 749 to 804 s each on 16 vCPUs (AMD EPYC).", "r²SCAN relaxation in our DFT code, 2 runs (80 to 146 atoms): 306 to 899 s each on 16 vCPUs (AMD EPYC, Intel Xeon).", "r²SCAN single point in our DFT code (80 atoms): 385 s on 16 vCPUs (AMD EPYC).", "r²SCAN single point in our DFT code (146 atoms): 206 s on 16 vCPUs (AMD EPYC)."]}